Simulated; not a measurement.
{"formula": "La2Ir4Sb3As", "space_group": "P-4m2", "property": "Mössbauer parameters", "of": {"nucleus": "121Sb"}, "method": {"name": "r²SCAN", "program": "dft", "known_error": "In our tests its isomer shifts missed 16 measured ones by 0.5 mm/s on average, and its quadrupole couplings missed 83 measured ones of various elements, three of them Sb's, by 10% in the median."}, "notes": ["The parameters are for atoms at rest. Velocities are for the γ ray of 37.13 keV. The coupling is eQVzz, for the ground level's tabulated quadrupole moment Q of −543 mb (Stone, IAEA, INDC(NDS)-0833, 2021). A site's number counts its element's sites in the structure's order.", "The isomer shift is against InSb, from the density at the nucleus by a straight line that is fitted to the measured shifts of 16 sites. In our tests that line put InSb itself at +0.47 mm/s, and not at zero. How well it ranks similar crystals hasn't been tested.", "Spin–orbit coupling is left out, which can move the gradients at and beside Ir and Sb. In our tests it moved some heavy elements' by next to nothing, and Bi's in Bi₂Se₃ by over half."], "structure": {"cell": {"a": 4.485, "c": 10.487}, "sites": [["La", "2g", 0, 0.5, 0.2557], ["Ir", "1a", 0, 0, 0], ["Ir", "1b", 0.5, 0.5, 0], ["Ir", "2g", 0, 0.5, 0.6147], ["Sb", "1c", 0.5, 0.5, 0.5], ["Sb", "2g", 0, 0.5, 0.8617], ["As", "1d", 0, 0, 0.5]], "relaxed_in": "r²SCAN", "starting_structure": "a calculated one from the Alexandria database"}, "values": {"sites": {"Sb1": {"isomer_shift_mm_per_s": 2.15, "quadrupole_coupling_mm_per_s": 3.78, "Vzz_1e21_V_per_m2": -8.63, "asymmetry": 0, "Vzz_axis": "along c"}, "Sb2": {"isomer_shift_mm_per_s": 2.58, "quadrupole_coupling_mm_per_s": 1.76, "Vzz_1e21_V_per_m2": -4.02, "asymmetry": 0.08, "Vzz_axis": "along c (towards a neighbouring Ir)"}}, "mean_isomer_shift_mm_per_s": 2.44}, "ground_state": {"method": "r²SCAN", "program": "dft", "energy_above_hull_meV_per_atom": 42, "magnetic_order": "none"}, "notes_on_the_results": {"notes": ["By Löwdin's projections, Sb1's valence shell holds 1.50 s and 3.33 p electrons, of which the p orbital along the axis of Vzz holds 1.21 electrons, and the two across it 1.06 each on average; Sb2's valence shell holds 1.51 s and 3.42 p electrons, of which the p orbital along the axis of Vzz holds 1.14 electrons, and the two across it 1.14 each on average. These counts move charge from anions to cations, so they compare only between sites with like neighbours, and to about 0.03 electron. In our tests an imbalance of under 0.2 electron followed the gradient poorly. In a few test crystals an s electron was worth about −19 mm/s of shift, and a p electron +1."]}, "run_times": {"this_property": ["r²SCAN single point with electric field gradients (10 atoms, 1,960 k-points): 33 s on 16 vCPUs (AMD EPYC).", "r²SCAN single point with electric field gradients (10 atoms, 864 k-points): 71 s on 4 vCPUs (AMD EPYC).", "r²SCAN single point (10 atoms, 432 k-points, spin-polarised): 72 s on 16 vCPUs (AMD EPYC).", "Together these used 33 vCPU-minutes."]}}